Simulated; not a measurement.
{"formula": "CuSbSe2", "space_group": "Pnma", "property": "point defect", "of": {"defect": "N on Se's site", "site": ["Se", "4c", 0.1213, 0.25, 0.3236]}, "method": {"name": "r²SCAN+rVV10 supercell at one k-point, searched from several starting structures in PBEsol, corrected for its size, and set against HSE06's band edges", "program": "VASP 6.6.1, with our DFT code for the band edges and the permittivity, and pydefect 0.10.1 for the correction", "known_error": "Twenty-four acceptors' levels were 0.26 eV from measured ones on average, and mostly too deep; formation energies were 0.5 eV off for Schottky and Frenkel pairs, nearly all in halides, and a like calculation of neutral oxygen vacancies was 0.8 eV off."}, "notes": ["N₂ is taken as no richer than at 1000 K and 1 bar, and all else is at 0 K.", "Only the nearest neighbours are listed, so longer bonds may be left out.", "The remaining notes are on the crystal's structure and ground state.", "r²SCAN+rVV10 puts Cu's and Ag's filled d levels too high, so such a compound's gap is typically 0.6 to 1.1 eV too narrow, and can close."], "caution": "Some of these results are doubtful; see the notes after them.", "structure": {"cell": {"a": 6.347, "b": 3.969, "c": 14.923}, "sites": [["Cu", "4c", 0.2462, 0.25, 0.1716], ["Sb", "4c", 0.2749, 0.25, 0.9404], ["Se", "4c", 0.1213, 0.25, 0.3236], ["Se", "4c", 0.3756, 0.25, 0.5972]], "relaxed_in": "r²SCAN+rVV10", "starting_structure": "a calculated one from the Materials Project"}, "values": {"host_band_gap_eV": 1.21, "stable_charges": [0, -1], "transition_levels": [{"charges": "0/-1", "above_valence_band_eV": 0.02, "below_conduction_band_eV": 1.18, "kind": "shallow acceptor"}], "formation_energy_with_fermi_level_at_valence_band_top_eV": {"0": 2.69, "-1": 2.71}, "formation_energy_with_fermi_level_in_mid_gap_eV": 2.11, "growth_for_these_energies": {"favours_the_defect": "most", "chemical_potentials_from_elements_at_0_K_eV": {"N": -1.03, "Se": -0.49}, "in_equilibrium_with": ["elemental Cu", "N₂ gas at 1000 K and 1 bar", "elemental Sb"]}}, "ground_state": {"method": "r²SCAN+rVV10", "program": "our DFT code", "energy_above_hull_meV_per_atom": 0, "magnetic_order": "none"}, "notes_on_the_results": {"notes": ["Charges from +1 to −1 were calculated, in a supercell of 64 atoms whose images lie 10.2 Å apart. There, at one mean-value k-point, away from Γ, VASP relaxed nine defect structures with PBEsol, and then, with r²SCAN+rVV10, the best at each charge that the defect held. A relaxation stops, often at its first step in the second functional, once it is predicted to gain under 4 meV more in the first or 8 meV in the second, and that gain is counted. One that runs out of steps may have up to 50 meV left. The size correction (after Kumagai and Oba) uses a static permittivity of 16 to 55 by axis. Of two sites it is on the one that is lowest at a charge of −1, by 0.18 eV in PBEsol. Its other charges were started only there, and on another site its levels may differ.", "Aligned by the mean electrostatic potential, HSE06's valence-band top lies 0.41 eV below r²SCAN+rVV10's, and its conduction-band bottom 0.09 eV above r²SCAN+rVV10's, whose gap is 0.70 eV with the supercell's settings. These values leave out spin–orbit coupling, which narrows the ground state's gap by 0.04 eV. Unless it is said below, a deep level stays put while those edges move, so its depth changes by that edge's shift.", "The level (0/−1) is shallow: no deeper state of its hole was found by a search that began in PBEsol, and a hydrogen-like model with a calculated band mass of 1.2 free-electron masses binds it by roughly 0.024 eV.", "At a charge of −1, it has 2 Cu at 1.94 to 2.00 Å and 2 Sb at 2.12 Å, where Se had 2 Cu at 2.39 Å and 2 Sb at 2.72 Å, and lies 0.3 Å off the site."]}, "run_times": {"this_property": ["Our DFT code, r²SCAN single point, 2 runs (16 atoms): 11 s (24 k-points) and 31 s (112 k-points) on 4 vCPUs (AMD EPYC).", "Our DFT code, r²SCAN single point with band energies, 3 runs (16 atoms, 72 k-points): from 9 s (bands at 32 k-points) to 17 s (bands at 95 k-points) on 16 vCPUs (AMD EPYC), summing to 36 s.", "Our DFT code, r²SCAN single point with band energies, 2 runs (16 atoms): 22 s (72 k-points, bands at 6 k-points) and 24 s (64 k-points, bands at 4 k-points) on 4 vCPUs (AMD EPYC).", "Our DFT code, HSE06 single point with band energies (16 atoms, 64 k-points, bands at 3 k-points): 3.3 min on 32 vCPUs (AMD EPYC).", "Our DFT code, HSE06 single point (16 atoms, 64 k-points): 2.2 min on 32 vCPUs (AMD EPYC).", "Our DFT code, r²SCAN DFPT Γ-point phonons, permittivity and Born charges with their ground state (16 atoms, 72 k-points, 200-point k-mesh for the density and further k-points of its own for the field's response): 6.0 min on 16 vCPUs (AMD EPYC).", "pydefect, finite-size charge corrections, 8 runs: 2 to 3 s each on 4 vCPUs (AMD EPYC), summing to 22 s.", "Its runs, timed or not, include those on the perfect crystal, and any on an element, but not those behind its hull of competing phases."]}}